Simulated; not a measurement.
{"formula": "Ra2CuPoO6", "space_group": "I4/mmm", "property": "magnetic ground state among collinear orders", "method": {"name": "r²SCAN+U (U = 3 eV on Cu)", "program": "dft", "known_error": "It can choose the wrong order, or give one to a crystal that really has none, and on three antiferromagnets of divalent Cu in our tests, r²SCAN with a U made the strongest coupling 1.3 to 1.9 times the measured one."}, "notes": ["The moments are spins alone, and a site's is that within a sphere whose radius is about 0.4 of its atom's shortest bond.", "The values with spin–orbit coupling rest on a further run, with no atom moved and the spins started along c. All the others leave it out.", "Nearly all the compounds of Po and Ra from which the hull is built are copies of like elements' compounds, so a missing competing phase is likelier than usual.", "Without spin–orbit coupling, the gap in r²SCAN+U of a compound of Pb, Bi or Po can be far wider than the real one, as it is in PbTe and Bi₂Te₃."], "caution": "Some of these results are doubtful; see the notes after them.", "structure": {"cell": {"a": 5.777, "c": 9.029}, "sites": [["Ra", "4d", 0, 0.5, 0.25], ["Cu", "2a", 0, 0, 0], ["Po", "2b", 0, 0, 0.5], ["O", "4e", 0, 0, 0.2758], ["O", "8h", 0.2447, 0.2447, 0]], "relaxed_in": "r²SCAN+U (U = 3 eV on Cu)", "starting_structure": "a guess, made by putting other elements into another crystal's structure, with its cell estimated from like compounds, by learned potentials and a fit to DFT's volumes"}, "values": {"magnetic_order": "antiferromagnetic", "kind_of_order_is_decided_in_this_method": true, "net_moment_μB_per_formula_unit": 0.0, "site_moments_μB": {"Cu": [0.65, -0.65]}, "with_spin_orbit": {"sizes_of_spin_moments_μB": {"Cu": 0.65}}, "without_it_on_the_same_k_points": {"sizes_of_spin_moments_μB": {"Cu": 0.65}}, "list_of_orders": [{"order": "the ground state's order (spins opposed in all of the Cu–Cu pairs at 5.79 Å and half at 6.07 Å)", "energy_meV_per_magnetic_atom": -36}, {"order": "spins opposed in half of the Cu–Cu pairs at 5.79 Å and half at 6.07 Å", "energy_meV_per_magnetic_atom": -10.8}, {"order": "parallel spins", "energy_meV_per_magnetic_atom": 0}, {"order": "spins opposed in none of the Cu–Cu pairs at 5.79 Å and all at 6.07 Å", "energy_meV_per_magnetic_atom": 13.7}]}, "ground_state": {"method": "r²SCAN+U", "program": "dft", "energy_above_hull_meV_per_atom": 10}, "notes_on_the_results": {"notes": ["By their coarse meshes of k-points, the list's energies can be several meV off.", "The crystal's relaxation began in space group I4/m with 10 atoms in the primitive cell, and ended within 0.03 Å of the higher symmetry of space group I4/mmm.", "The crystal lies 10 meV per atom above another structure of this formula, one built by analogy with a form of Ba₂CuTeO₆, in space group P-1.", "Spins are opposed in all of the Cu–Cu pairs at 5.78 Å and in half at 6.09 Å. The spins form alternating (110) layers, 4.1 Å apart.", "This is the lowest state found from five collinear starts. The list's distances and energies, per Cu, are from rougher runs with fewer k-points, on the structure relaxed from parallel spins. With the two compared states relaxed and with the full k-points, this state lies 38 meV per Cu below parallel spins. The list leaves out the state without moments, which lies at +290.", "The electrons with a U may settle in several states, and this is the lowest that a search found in this cell."]}}